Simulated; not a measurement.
{"formula": "LaPS", "space_group": "Pnma", "property": "Seebeck coefficient against doping and temperature", "of": {"carriers": "electrons"}, "method": {"name": "Boltzmann equation at a constant relaxation time, on r²SCAN's bands with spin–orbit coupling", "program": "The DFT code and BoltzTraP2 26.3.1", "known_error": "In our tests on 18 doped crystals with gaps under 1 eV in r²SCAN, it missed 76 measured coefficients by 24 μV/K in the median, and nine in ten by under 100. Our checks add no k-points between the lines that a note describes, so a value can occasionally be off by several times what they show, above all where many bands cross near an edge, as in a supercell."}, "notes": ["The undoped values hang on the gap, and the coefficient above all on the assumption that electrons and holes have the same relaxation time. At 300 K they hold only for a perfect crystal, since a real one's defects can outnumber so few carriers.", "Each mass is that of one parabolic band with as many electrons and the same conductivity or Seebeck coefficient. Those are of the electrons alone, and count the undoped crystal's own among them.", "The values without an axis are for grains of all orientations side by side.", "While one sign of carrier conducts, the coefficient depends on how the relaxation time changes with energy, and not on its length. The second set of values has scattering in proportion to the density of states, which in doped crystals missed measurements by more, nearly always falling short, and sometimes had the wrong sign.", "Doping only moves the Fermi level in the static crystal's bands, which is crude at 10²¹ per cm³. Phonon drag and polarons are left out, and whether the crystal can be so doped or so heated isn't calculated."], "caution": "Some of these results are doubtful; see the notes after them.", "values": {"net_doping_per_cm3": [1e+18, 1e+19, 1e+20, 1e+21], "seebeck_coefficient_microvolt_per_K": {"300 K": [-362, -176, -53, null], "600 K": [-378, -262, -111, null], "900 K": [-255, -278, -167, null]}, "seebeck_coefficient_with_scattering_by_density_of_states_microvolt_per_K": {"300 K": [-316, -136, -28, null], "600 K": [-370, -210, -52, null], "900 K": [-280, -233, -82, null]}, "seebeck_coefficient_by_axis_microvolt_per_K": {"a": {"300 K": [-364, -178, -54, null], "600 K": [-343, -267, -125, null], "900 K": [-210, -274, -190, null]}, "b": {"300 K": [-363, -177, -53, null], "600 K": [-387, -263, -109, null], "900 K": [-258, -278, -164, null]}, "c": {"300 K": [-360, -174, -51, null], "600 K": [-411, -257, -97, null], "900 K": [-320, -283, -137, null]}}, "conductivity_over_relaxation_time_1e18_per_ohm_m_s": {"300 K": [0.076, 0.75, 6.9, null], "600 K": [0.11, 0.73, 6.7, null], "900 K": [0.54, 0.92, 6.3, null]}, "conductivity_over_relaxation_time_by_axis_1e18_per_ohm_m_s": {"a": {"300 K": [0.077, 0.77, 7.2, null], "600 K": [0.12, 0.75, 7.2, null], "900 K": [0.63, 1.0, 7.3, null]}, "b": {"300 K": [0.081, 0.8, 7.4, null], "600 K": [0.11, 0.77, 7.1, null], "900 K": [0.57, 0.97, 6.7, null]}, "c": {"300 K": [0.071, 0.69, 6.1, null], "600 K": [0.095, 0.65, 5.7, null], "900 K": [0.42, 0.76, 5.0, null]}}, "undoped_seebeck_coefficient_microvolt_per_K": {"300 K": -615, "600 K": -329, "900 K": -247}, "undoped_seebeck_coefficient_with_scattering_by_density_of_states_microvolt_per_K": {"300 K": -814, "600 K": -416, "900 K": -285}, "undoped_seebeck_coefficient_by_axis_microvolt_per_K": {"a": {"300 K": -420, "600 K": -228, "900 K": -195}, "b": {"300 K": -678, "600 K": -352, "900 K": -250}, "c": {"300 K": -802, "600 K": -440, "900 K": -323}}, "undoped_conductivity_over_relaxation_time_1e18_per_ohm_m_s": {"300 K": 0.00024, "600 K": 0.065, "900 K": 0.51}, "undoped_conductivity_over_relaxation_time_by_axis_1e18_per_ohm_m_s": {"a": {"300 K": 0.00027, "600 K": 0.074, "900 K": 0.6}, "b": {"300 K": 0.00024, "600 K": 0.068, "900 K": 0.54}, "c": {"300 K": 0.0002, "600 K": 0.053, "900 K": 0.39}}, "undoped_carriers_of_each_sign_per_cm3": {"300 K": 2700000000000000.0, "600 K": 7.8e+17, "900 K": 6.6e+18}, "fermi_level_above_the_conduction_band_bottom_eV": {"300 K": [-0.04, 0.03, 0.2, null], "600 K": [-0.12, -0.01, 0.18, null], "900 K": [-0.11, -0.06, 0.15, null]}, "conductivity_mass_in_electron_masses": {"300 K": [0.37, 0.37, 0.41, null], "600 K": [0.39, 0.39, 0.42, null], "900 K": [0.41, 0.42, 0.45, null]}, "seebeck_mass_in_electron_masses": {"300 K": [0.36, 0.36, 0.38, null], "600 K": [0.38, 0.38, 0.44, null], "900 K": [0.44, 0.44, 0.52, null]}, "highest_power_factor_over_relaxation_time_1e10_W_per_m_K2_s": {"300 K": 5.0, "600 K": 15, "900 K": 27}, "doping_at_that_power_factor_per_cm3": {"300 K": 4e+20, "600 K": 5e+20, "900 K": 6e+20}, "seebeck_coefficient_at_that_power_factor_microvolt_per_K": {"300 K": -46, "600 K": -75, "900 K": -98}, "with_a_coefficient_of_at_least_100_microvolt_per_K": {"highest_power_factor_over_relaxation_time_1e10_W_per_m_K2_s": {"300 K": 2.5, "600 K": 9.0, "900 K": 27}, "doping_at_that_power_factor_per_cm3": {"300 K": 2e+19, "600 K": 1e+20, "900 K": 5e+20}, "seebeck_coefficient_at_that_power_factor_microvolt_per_K": {"300 K": -129, "600 K": -101, "900 K": -101}}, "gap_of_these_bands_eV": 0.49}, "structure": {"cell": {"a": 5.737, "b": 5.636, "c": 17.342}, "sites": [["La", "4c", 0.0163, 0.25, 0.1374], ["La", "4c", 0.483, 0.25, 0.8504], ["P", "8d", 0.1879, 0.0497, 0.503], ["S", "4c", 0.0144, 0.25, 0.311], ["S", "4c", 0.4876, 0.25, 0.6801]], "relaxed_in": "r²SCAN", "starting_structure": "a calculated one from the Materials Project"}, "ground_state": {"method": "r²SCAN", "program": "dft", "energy_above_hull_meV_per_atom": 0, "magnetic_order": "none"}, "notes_on_the_results": {"notes": ["The undoped crystal's own electrons and holes change the coefficient by 10 μV/K or more up to 10¹⁸ per cm³ at 600 K and up to 10¹⁹ at 900 K, and the second set's often at heavier doping and lower temperature too. Those values hang on the gap, and on giving electrons and holes the same relaxation time. r²SCAN usually makes a gap too narrow. HSE06 gives these bands a gap of 0.73 eV.", "The bands have a gap of 0.49 eV, against a gap of 0.49 eV without spin–orbit coupling. r²SCAN puts empty f bands too low and filled ones too high, so these results would be unreliable if the narrow f bands of La lay near a band edge, which this calculation doesn't tell.", "The sums count the calculated bands' states within 1.2 eV of the band edges, with BoltzTraP2's limit on the Fermi function's argument (fd._FD_XMAX) set to 60. For the second set, our script finds the mean squared velocity at each energy in bins of 0.005 meV, on up to eight randomly shifted k-meshes.", "BoltzTraP2 interpolated the bands from 405 k-points that symmetry leaves distinct, and misses further points near the edges by about 2 meV. The crystal's lattice planes lie up to 17.3 Å apart, so each k-point near a band edge was put on a line of 16 across the zone, at right angles to those planes. As a check, the sums were repeated with lines of half as many, and with a Fourier series that is smoother from one line to the next, each time with other random shifts. That changes the given tables of Seebeck coefficients and conductivities by 5% or less, with a coefficient's size taken as at least 86 μV/K and at most 500.", "A null Seebeck coefficient at one doping is where the Fermi level would lie over 0.5 eV beyond the gap, which wasn't calculated.", "The highest power factor is sought among the dopings of 10¹⁷ to 10²¹ per cm³ that give the coefficient the carriers' own sign, and leave the Fermi level within 0.5 eV of the gap. At 300, 600 and 900 K its coefficient is under 100 μV/K in size, so the carriers' own conduction of heat would leave a poor thermoelectric.", "The remaining notes are on the crystal's structure and ground state.", "Learned potentials relaxed some other structures of this formula and put them higher, and DFT didn't calculate them, so one may still be lower.", "In r²SCAN, a gap as narrow as this crystal's is often half the real one, or less."]}, "run_times": {"this_property": ["r²SCAN+SOC single point with band energies, 5 runs (24 atoms, 32 k-points): from 54 s (bands at 24 k-points) to 7.3 min (bands at 154 k-points) on 16 vCPUs, summing to 15 min.", "BoltzTraP2, band interpolation and Boltzmann transport, 3 runs (24 atoms, 10 bands): from 5 s (220 irreducible k-points) to 17 s (405 irreducible k-points) on 4 vCPUs (AMD EPYC), summing to 36 s.", "Together these used 4.0 vCPU-hours."]}}